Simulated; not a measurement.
{"title": "Selective deposition: binding and first reactions of SnCl₄ [tin tetrachloride] on Ge(100)-(2×1), with one H on each dimer atom", "notation": "A star marks what is bound to the surface.", "series": [{"series": "Selective deposition: SnCl₄ [tin tetrachloride] on each surface", "what_changes": "the surface"}, {"series": "Selective deposition: each precursor on Ge(100)-(2×1), with one H on each dimer atom", "what_changes": "the precursor"}], "method": {"slab": "The slab was cut from the bulk crystal, with 7 atomic layers and an H-capped back. The lowest 2 layers and their H are held. For this record DFT relaxed all but the 32 held atoms of the slab's 80 (Ge₅₆H₂₄), in a periodic cell of 11.31 by 11.31 Å at 90° (1.28 nm²) that is 30 Å high.", "dft": "Plane-wave PAW DFT, with a cutoff of 510 eV (around which the plane waves fade out), a 2×2 mesh of k-points shifted from Γ by 0.5 and 0.5 of a step, Gaussian smearing of 0.01 eV and a dipole correction. Each gas is one molecule in a box, at the same cutoff. Structures were converged on r²SCAN+rVV10's own forces, to 0.03 eV/Å unless a doubt says otherwise, by our optimiser, in which a learned potential only chooses the next point. Each energy is then a single point with a search for lower electronic states, magnetic ones included. The values in HSE06-D3(BJ), optB88-vdW, rev-vdW-DF2 and ωB97M-V are such single points on r²SCAN+rVV10's structures, and not those methods' own minima or saddles. ωB97M-V was run only where r²SCAN+rVV10 gives the slab a gap of over 1.2 eV in all the states concerned.", "search_for_poses": "Poses of the whole molecule were proposed by the learned potential PET-MAD-S 1.6.0 and another learned potential, from 208 starts and by brief heating. DFT relaxed 6 of the lowest. The bound state is the lowest that stayed whole, of those and of the reactions' own starts, and a lower one may exist.", "search_for_reactions": "The sorts of reaction were chosen by rule, from the molecule's groups and the face's sites. Each was searched with the potential PET-MAD (PET-MAD-S 1.6, learned from r²SCAN without spin), with D3(BJ) added, from many docked starts at a few sites of each kind and from the lowest poses, by climbing from half-made bonds and by driving them. A second search with a learned potential proposed further paths. DFT followed the likeliest paths of the likeliest sorts, going by their tops and by how firmly their products are held. A product is its own path's, where one was joined, and a lower one may lie at another site. A saddle has a negative curvature in DFT, and was followed down on both sides. No barrier was searched for between the gas, the bound state and a path's own start. A lower path, or another reaction altogether, may exist.", "warnings": "The optimiser's points go through the program's interface for dynamics, which can warn of a trajectory's energy whenever the search jumps to an unrelated structure. A real change of electronic state at a given structure shows against its single point, and is then listed as a doubt.", "states": "All of these are r²SCAN+rVV10's, unless a key names another method. An atom's number is its place in the cell, and a bonded neighbour is any atom within about 1.3 times the sum of the covalent radii, which at a saddle can be a mere contact. Energies count from the surface before the step, with any arriving gas far away. An imaginary wavenumber is from DFT's curvature along a direction that the optimiser's model gave, so its size is a lower limit. Bader's charges are left out where their basins were doubtful, and on a slab with covalent bonds between like atoms, where their signs can mislead. Löwdin's are on another scale, and are too positive by the electrons that their orbitals miss, as their mean shows. A slab's gap and edges are those of the whole thin slab at its k-points, surface states and underside included, so they aren't the material's own. Those points omit Γ, so they can overstate even the slab's gap, and serve only to compare states. Where a molecule has no bound empty level, its LUMO is a state of its box. The dipole is the whole cell's, and is positive where its positive end is on top. Lists of vibrations hold the other atoms still, and so can give a smaller imaginary one. Positions are those of the molecule and the atoms that hold it, with the vacuum along +z."}, "known_errors": ["This method's transition states missed our check against measurements: r²SCAN+rVV10 put 18 of 19, mostly of small molecules on silicon and metals, lower against the gas than experiments do, and was off by 0.38 eV on average (76% of their mean size, or 3.7 decades in a rate at 250 °C), and rev-vdW-DF2 by 0.30 eV (59%). A second check judged r²SCAN+rVV10's mean errors by pass marks that we fixed beforehand. Its measurements are mostly of small molecules, and its desorptions mostly of weakly bound ones, near 200 K. The 55 free-energy barriers to desorption from metals were 22% off, mostly too high, which passes, but is no better than guessing one value for all (rev-vdW-DF2 was 30% off, mostly too low, and misses). Without Au and Ag r²SCAN+rVV10's error is 32%, which would miss. The 31 on bare oxides and graphite were 18% off, which passes (rev-vdW-DF2 was 29% off, and misses). The 20 prefactors of desorption were 1.5 decades off, mostly too high, which only just passes, but is no better than guessing one value for all. The 16 free-energy barriers to a first reaction on metals were 26% off, mostly too low, which misses (rev-vdW-DF2 was 26% off, mostly too low, and misses). The 14 free-energy barriers to a layer's decomposition on metals were 51% off, mostly too high, which misses, and is no better than guessing one value for all (rev-vdW-DF2 was 50% off, and misses). The worst was four times too high, in a perfect layer that left its fragments no free site, and 3 more layers gave no value. The 10 chances that a precursor reacts at a collision were 4.2 decades off, too high in 8, which misses, and is no better than guessing one value for all (rev-vdW-DF2 was 4.0 decades off, too high in 8, and misses). About half of those references are our estimates from the dose that saturates a face, whereas the calculation is for its best site. The 12 chances that H₂ or CH₄ reacts at a collision with a metal were 1.6 decades off, too high in 12, which passes (rev-vdW-DF2 was 1.0 decades off, too high in 10, and passes). The 43 full layers' densities were 27% off, which misses. On metals the outcome was right for 42 of 43 molecules that react on heating, and 18 of 27 that leave whole, which misses. Another 5 of its slowest cases hadn't ended. No rate was checked for a precursor of Mo, Ru or Hf, on a native oxide, or for any precursor on a layer.", "In r²SCAN+rVV10, 39 bound states moved by 0.02 eV on average (1% of the binding), and by 0.2 eV at most. The tops of 34 fastest reactions moved by 0.11 eV (11% of the barrier): four were lower by 0.1 to 0.5 eV, and three were higher, the worst by 0.8 and 1.2 eV. Once a slower reaction's top fell by 0.5 eV, which made it the fastest. Both searches share their potentials and their rules for sites, so they can miss the same path.", "Outside the rates, energies are electronic ones, extrapolated to no smearing, with no zero-point, thermal or entropy terms and no spin–orbit coupling. They hold for this slab and coverage, and the slab's size wasn't varied for this case.", "The face is one ideal slab, without steps, defects or impurities other than any that its description names, and it carries one such molecule in each cell.", "These are calculated steps on ideal slabs, and no forecast of whether or where a film grows, even where the methods agree. A rule that we built on such steps called 22 of 50 published cases of selective deposition rightly (44%), where always saying “no selectivity” gets 25.", "Our H-terminated Ge(100) is taken to keep all its H, but a dimer's loss of H₂ costs only 1.3 eV on average in r²SCAN+rVV10. So a hot face has some bare dimers, whose reactions are left out, and can outweigh those that are given."], "binding": {"value": {"quantity": "adsorption energy, which is negative where it binds. With its sign turned it's the barrier to desorption, if none lies in the way of adsorption", "eV": {"r²SCAN+rVV10": -0.45, "HSE06-D3(BJ)": -0.64, "optB88-vdW": -0.53, "rev-vdW-DF2": -0.37}, "agreement": "The slab's 4 methods with dispersion agree on the sign, and span 0.27 eV, or 60% of r²SCAN+rVV10's value."}, "relaxed_poses_above_the_lowest_in_r²SCAN+rVV10_eV": "0.00 (it reacted), 0.34, 0.34, 0.41, 0.42, 0.43. These are the relaxations' own energies, before any search for a lower magnetic state.", "held_by": "no bond or hydrogen bond, going by distances", "shortest_distances_Å": {"its Sn to the face's H": 2.94}, "states": {"the surface alone": {"bonded_neighbours_Å": {"H73": "Ge49 1.54", "H78": "Ge54 1.54"}, "loewdin_charges_e": {"H73": -0.02, "H78": -0.02, "mean of all atoms": 0.03}, "gap_eV": {"r²SCAN+rVV10": 1.39, "HSE06-D3(BJ)": 1.79}, "band_edges_from_the_vacuum_eV": {"r²SCAN+rVV10": {"highest_filled": -4.93, "lowest_empty": -3.54}, "HSE06-D3(BJ)": {"highest_filled": -5.11, "lowest_empty": -3.32}}, "dipole_e_Å": -0.01}, "the free molecule": {"bonded_neighbours_Å": {"Sn81": "Cl85 2.30, Cl83 2.30, Cl84 2.30, Cl82 2.30"}, "loewdin_charges_e": {"Sn81": 1.33, "mean of all atoms": 0.05}, "homo_lumo_gap_eV": {"r²SCAN+rVV10": 4.75, "HSE06-D3(BJ)": 5.72}}, "the bound molecule": {"bonded_neighbours_Å": {"H73": "Ge49 1.54", "H78": "Ge54 1.54", "Sn81": "Cl83 2.30, Cl85 2.30, Cl82 2.30, Cl84 2.30"}, "loewdin_charges_e": {"H73": -0.06, "H78": -0.06, "Sn81": 1.3, "mean of all atoms": 0.03}, "gap_eV": {"r²SCAN+rVV10": 0.96, "HSE06-D3(BJ)": 1.44}, "dipole_e_Å": -0.09}}, "vibrations": {"method": "r²SCAN+rVV10, harmonic, with imaginary wavenumbers written as negative", "moving_atoms": "Cl4Sn", "zero_point_energy_less_the_reactants_eV": 0.01, "wavenumbers_per_cm": [392, 390, 389, 351, 123, 119, 116, 106, 96, 52, 49, 43, 26, 18, 15]}, "positions_Å": "Ge49 6.22 5.09 15.25; Ge54 2.27 9.05 15.25; H73 5.89 5.42 16.72; H78 2.59 8.72 16.72; Sn81 4.26 7.06 18.53; Cl82 5.61 8.44 17.28; Cl83 2.94 8.37 19.88; Cl84 2.88 5.70 17.28; Cl85 5.59 5.73 19.85"}, "reactions": [{"sort": "a swap of its Cl for the hydrogen of the face's Ge–H", "equation": "Ge–H* + SnCl₄ → Ge–Cl* + SnHCl₃", "reacting_bonds": {"where_the_path's_search_began": "at a GeH bonded to three Ge", "bonds_to_form": ["Ge50–Cl83", "Sn81–H74"], "bonds_to_break": ["Ge50–H74"], "bonds_free_to_break_or_stay": ["Sn81–Cl83"]}, "outcome": "One saddle was found on the path.", "values": [{"quantity": "barrier, from the bound molecule to the highest saddle", "eV": {"r²SCAN+rVV10": 0.88, "HSE06-D3(BJ)": 0.92, "optB88-vdW": 0.71, "rev-vdW-DF2": 0.71}, "agreement": "The slab's 4 methods with dispersion span 0.21 eV, or 24% of r²SCAN+rVV10's value."}, {"quantity": "energy of the highest saddle, from the reactants apart", "eV": {"r²SCAN+rVV10": 0.43, "HSE06-D3(BJ)": 0.28, "optB88-vdW": 0.17, "rev-vdW-DF2": 0.34}, "agreement": "The slab's 4 methods with dispersion agree on the sign, and span 0.26 eV, or 60% of r²SCAN+rVV10's value."}, {"quantity": "reaction energy with all the products on the surface, from the reactants apart", "eV": {"r²SCAN+rVV10": -0.4, "HSE06-D3(BJ)": -0.6, "optB88-vdW": -0.55, "rev-vdW-DF2": -0.41}, "agreement": "The slab's 4 methods with dispersion agree on the sign, and span 0.20 eV, or 50% of r²SCAN+rVV10's value."}, {"quantity": "reaction energy with the by-product in the gas, from the reactants apart", "eV": {"r²SCAN+rVV10": -0.05, "HSE06-D3(BJ)": -0.12, "optB88-vdW": -0.15, "rev-vdW-DF2": -0.13}, "agreement": "The slab's 4 methods with dispersion agree on the sign, and span 0.10 eV, about a value near zero."}, {"quantity": "desorption energy of the by-product, which includes the surface's relaxation afterwards, with no barrier searched for", "eV": {"r²SCAN+rVV10": 0.35, "HSE06-D3(BJ)": 0.48, "optB88-vdW": 0.41, "rev-vdW-DF2": 0.28}, "agreement": "The slab's 4 methods with dispersion agree on the sign, and span 0.20 eV, or 57% of r²SCAN+rVV10's value."}], "states": [{"state": "the path's start", "is": "a minimum", "energy_eV": -0.45, "lengths_Å": {"Ge50–Cl83": 3.97, "Sn81–H74": 2.92, "Ge50–H74": 1.54, "Sn81–Cl83": 2.3}, "bonded_neighbours_Å": {"Ge50": "H74 1.54, Ge47 2.45, Ge42 2.45, Ge53 2.49", "H74": "Ge50 1.54", "Sn81": "Cl84 2.30, Cl82 2.30, Cl85 2.30, Cl83 2.30", "Cl83": "Sn81 2.30"}, "loewdin_charges_e": {"Ge50": 0.11, "H74": -0.06, "Sn81": 1.3, "Cl83": -0.26, "mean of all atoms": 0.03}, "gap_eV": {"r²SCAN+rVV10": 0.97, "HSE06-D3(BJ)": 1.45}, "dipole_e_Å": -0.09}, {"state": "the saddle", "is": "a saddle", "energy_eV": 0.43, "lengths_Å": {"Ge50–Cl83": 2.74, "Sn81–H74": 1.82, "Ge50–H74": 1.87, "Sn81–Cl83": 2.59}, "angles_deg": {"H74–Ge50–Cl83": 70, "Sn81–Cl83–Ge50": 79, "Ge50–H74–Sn81": 134, "Cl83–Sn81–H74": 74}, "imaginary_wavenumber_per_cm": 106, "bonded_neighbours_Å": {"Ge50": "H74 1.87, Ge42 2.45, Ge47 2.45, Ge53 2.55, Cl83 2.74", "H74": "Sn81 1.82, Ge50 1.87", "Sn81": "H74 1.82, Cl82 2.31, Cl85 2.34, Cl84 2.38, Cl83 2.59", "Cl83": "Sn81 2.59, Ge50 2.74"}, "loewdin_charges_e": {"Ge50": 0.25, "H74": -0.12, "Sn81": 1.2, "Cl83": -0.38, "mean of all atoms": 0.03}, "gap_eV": {"r²SCAN+rVV10": 0.86, "HSE06-D3(BJ)": 1.25}, "dipole_e_Å": -0.73}, {"state": "the path's end", "is": "a minimum", "energy_eV": -0.4, "lengths_Å": {"Ge50–Cl83": 2.21, "Sn81–H74": 1.7, "Ge50–H74": 3.24, "Sn81–Cl83": 3.29}, "bonded_neighbours_Å": {"Ge50": "Cl83 2.21, Ge47 2.44, Ge42 2.46, Ge53 2.51", "H74": "Sn81 1.70", "Sn81": "H74 1.70, Cl82 2.31, Cl85 2.32, Cl84 2.33", "Cl83": "Ge50 2.21"}, "loewdin_charges_e": {"Ge50": 0.28, "H74": -0.11, "Sn81": 1.17, "Cl83": -0.25, "mean of all atoms": 0.03}, "gap_eV": {"r²SCAN+rVV10": 1.39, "HSE06-D3(BJ)": 1.79}, "dipole_e_Å": -0.67}, {"state": "the surface after the step", "is": "a minimum", "lengths_Å": {"Ge50–Cl83": 2.19}, "bonded_neighbours_Å": {"Ge50": "Cl83 2.19, Ge42 2.45, Ge47 2.45, Ge53 2.50", "Cl83": "Ge50 2.19"}, "loewdin_charges_e": {"Ge50": 0.31, "Cl83": -0.27, "mean of all atoms": 0.03}, "gap_eV": {"r²SCAN+rVV10": 1.4, "HSE06-D3(BJ)": 1.79}, "band_edges_from_the_vacuum_eV": {"r²SCAN+rVV10": {"highest_filled": -5.23, "lowest_empty": -3.83}, "HSE06-D3(BJ)": {"highest_filled": -5.42, "lowest_empty": -3.62}}, "dipole_e_Å": -0.23}, {"state": "the leaving gas", "is": "a molecule of SnHCl₃", "lengths_Å": {"Sn81–H74": 1.7}, "bonded_neighbours_Å": {"H74": "Sn81 1.70", "Sn81": "H74 1.70, Cl82 2.31, Cl84 2.31, Cl85 2.31"}, "loewdin_charges_e": {"H74": -0.08, "Sn81": 1.22, "mean of all atoms": 0.05}, "homo_lumo_gap_eV": {"r²SCAN+rVV10": 5.34, "HSE06-D3(BJ)": 6.28}}], "vibrations_at_its_top": {"method": "r²SCAN+rVV10, harmonic, with imaginary wavenumbers written as negative", "moving_atoms": "HCl4GeSn", "zero_point_energy_less_the_reactants_eV": -0.02, "wavenumbers_per_cm": [1392, 949, 509, 379, 346, 327, 227, 206, 176, 158, 151, 129, 121, 102, 81, 54, 41, 37, 28, 18, -99]}, "positions_Å": {"the saddle": "Ge42 7.08 6.96 14.00; Ge47 10.03 9.85 13.93; Ge50 9.02 7.95 15.11; Ge53 10.83 6.16 15.26; H74 8.64 7.36 16.84; Sn81 7.58 7.99 18.18; Cl82 8.34 9.17 20.01; Cl83 8.03 10.01 16.63; Cl84 7.58 5.79 19.09; Cl85 5.29 8.22 17.75", "the surface after the step": "Ge42 7.13 6.98 13.99; Ge47 10.00 9.84 13.99; Ge50 9.03 7.94 15.19; Ge53 10.80 6.17 15.26; Cl83 8.48 8.49 17.24"}}, {"sort": "exchange of its Cl with the face's Ge–H", "equation": "Ge–H* + SnCl₄ → Ge–SnCl₃* + HCl", "outcome": "DFT's search first gave no path. All the structures that it had calculated, on any proposed path, were then linked to their near neighbours. The top that is given is the highest structure on the lowest such chain from the whole molecule to a product of this sort, perhaps at another site. That product is the one given on the surface. Any doubts or notes on a saddle or a path are the first search's. The by-product was then taken away and the rest relaxed by DFT, with no saddle for its leaving searched for.", "doubts": ["Its top is the highest structure on the lowest way through all that DFT's search calculated, and may be no true saddle."], "values": [{"quantity": "barrier, from the bound molecule to the approximate top", "eV": {"r²SCAN+rVV10": 1.09, "HSE06-D3(BJ)": 1.15, "optB88-vdW": 0.95, "rev-vdW-DF2": 0.94}, "agreement": "The slab's 4 methods with dispersion span 0.21 eV, or 19% of r²SCAN+rVV10's value."}, {"quantity": "energy of the approximate top, from the reactants apart", "eV": {"r²SCAN+rVV10": 0.65, "HSE06-D3(BJ)": 0.51, "optB88-vdW": 0.42, "rev-vdW-DF2": 0.57, "ωB97M-V": 0.9}, "agreement": "The slab's 5 methods with dispersion agree on the sign, and span 0.48 eV, or 74% of r²SCAN+rVV10's value."}, {"quantity": "reaction energy with all the products on the surface, from the reactants apart", "eV": {"r²SCAN+rVV10": -0.78, "HSE06-D3(BJ)": -1.07, "optB88-vdW": -0.98, "rev-vdW-DF2": -0.83, "ωB97M-V": -0.82}, "agreement": "The slab's 5 methods with dispersion agree on the sign, and span 0.29 eV, or 37% of r²SCAN+rVV10's value."}, {"quantity": "reaction energy with the by-product in the gas, from the reactants apart", "eV": {"r²SCAN+rVV10": -0.54, "HSE06-D3(BJ)": -0.85, "optB88-vdW": -0.74, "rev-vdW-DF2": -0.63, "ωB97M-V": -0.61}, "agreement": "The slab's 5 methods with dispersion agree on the sign, and span 0.31 eV, or 57% of r²SCAN+rVV10's value."}, {"quantity": "desorption energy of the by-product, which includes the surface's relaxation afterwards, with no barrier searched for", "eV": {"r²SCAN+rVV10": 0.24, "HSE06-D3(BJ)": 0.22, "optB88-vdW": 0.24, "rev-vdW-DF2": 0.2, "ωB97M-V": 0.21}, "agreement": "The slab's 5 methods with dispersion agree on the sign, and span 0.04 eV, or 17% of r²SCAN+rVV10's value."}], "states": [{"state": "the approximate top", "lengths_Å": {"H74–Cl83": 2.35, "Sn81–Ge50": 2.84, "Ge50–H74": 1.59, "Sn81–Cl83": 2.49}, "bonded_neighbours_Å": {"Ge50": "H74 1.59, Ge47 2.47, Ge53 2.47, Ge42 2.60, Sn81 2.84", "H74": "Ge50 1.59", "Sn81": "Cl84 2.32, Cl85 2.36, Cl82 2.44, Cl83 2.49, Ge50 2.84", "Cl83": "Sn81 2.49"}, "loewdin_charges_e": {"Ge50": 0.01, "H74": 0.08, "Sn81": 1.12, "Cl83": -0.41, "mean of all atoms": 0.03}, "gap_eV": {"r²SCAN+rVV10": 1.28, "HSE06-D3(BJ)": 1.66}, "dipole_e_Å": -0.83}, {"state": "the products together on the surface", "bonded_neighbours_Å": {"Ge50": "Ge42 2.45, Ge47 2.46, Ge53 2.50, Sn81 2.62", "H74": "Cl83 1.31", "Sn81": "Cl85 2.35, Cl82 2.35, Cl84 2.38, Ge50 2.62", "Cl83": "H74 1.31"}, "loewdin_charges_e": {"Ge50": -0.06, "H74": 0.25, "Sn81": 1.01, "Cl83": -0.2, "mean of all atoms": 0.03}, "gap_eV": {"r²SCAN+rVV10": 1.38, "HSE06-D3(BJ)": 1.78}, "dipole_e_Å": -0.54}, {"state": "the product without its by-product", "bonded_neighbours_Å": {"Ge50": "Ge42 2.45, Ge47 2.45, Ge53 2.50, Sn81 2.61", "Sn81": "Cl82 2.33, Cl85 2.36, Cl84 2.36, Ge50 2.61"}, "loewdin_charges_e": {"Ge50": -0.08, "Sn81": 1.02, "mean of all atoms": 0.03}, "gap_eV": {"r²SCAN+rVV10": 1.38, "HSE06-D3(BJ)": 1.78}, "dipole_e_Å": -0.53}]}, {"sort": "scission of its Sn–Cl bond", "equation": "SnCl₄ → SnCl₃* + Cl*", "reacting_bonds": {"where_the_path's_search_began": "with the molecule's Sn brought to a GeH bonded to three Ge, and its Cl to a GeH bonded to three Ge, across the bond between those", "bonds_to_form": ["Sn81–Ge49", "Cl83–Ge52"], "bonds_to_break": ["Sn81–Cl83"], "bonds_free_to_break_or_stay": ["Ge49–Ge52"]}, "outcome": "One saddle was found on the path. Another proposed path has a saddle 0.50 eV lower in r²SCAN+rVV10, but was passed over, as its product was poorer or its other stages higher or not found.", "doubts": ["Some of these results are doubtful; see the notes after them."], "values": [{"quantity": "barrier, from the bound molecule to the highest saddle", "eV": {"r²SCAN+rVV10": 1.47, "HSE06-D3(BJ)": 1.56, "optB88-vdW": 1.19, "rev-vdW-DF2": 1.22}, "agreement": "The slab's 4 methods with dispersion span 0.37 eV, or 25% of r²SCAN+rVV10's value."}, {"quantity": "energy of the highest saddle, from the reactants apart", "eV": {"r²SCAN+rVV10": 1.02, "HSE06-D3(BJ)": 0.92, "optB88-vdW": 0.66, "rev-vdW-DF2": 0.85}, "agreement": "The slab's 4 methods with dispersion agree on the sign, and span 0.36 eV, or 35% of r²SCAN+rVV10's value."}, {"quantity": "reaction energy with all the products on the surface, from the reactants apart", "eV": {"r²SCAN+rVV10": -0.79, "HSE06-D3(BJ)": -1.04, "optB88-vdW": -1.01, "rev-vdW-DF2": -0.8}, "agreement": "The slab's 4 methods with dispersion agree on the sign, and span 0.25 eV, or 32% of r²SCAN+rVV10's value."}], "notes": ["In the potential, 1 of the 12 paths that were found reached the product with no saddle."], "states": [{"state": "the saddle", "is": "a saddle", "energy_eV": 1.02, "lengths_Å": {"Sn81–Ge49": 2.77, "Cl83–Ge52": 3.32, "Sn81–Cl83": 2.48, "Ge49–Ge52": 3.24}, "angles_deg": {"Cl83–Sn81–Ge49": 84, "Ge52–Ge49–Sn81": 80, "Sn81–Cl83–Ge52": 82, "Ge49–Ge52–Cl83": 65}, "imaginary_wavenumber_per_cm": 134, "bonded_neighbours_Å": {"Ge49": "H73 1.56, Ge42 2.44, Ge41 2.46, Sn81 2.77", "Ge52": "H76 1.53, Ge44 2.43, Ge45 2.44", "Sn81": "Cl82 2.33, Cl85 2.35, Cl84 2.43, Cl83 2.48, Ge49 2.77", "Cl83": "Sn81 2.48"}, "loewdin_charges_e": {"Ge49": -0.08, "Ge52": 0.31, "Sn81": 1.12, "Cl83": -0.38, "mean of all atoms": 0.03}, "gap_eV": {"r²SCAN+rVV10": 0.57, "HSE06-D3(BJ)": 0.92}, "dipole_e_Å": -1.08}, {"state": "the path's end", "is": "a minimum", "energy_eV": -0.79, "lengths_Å": {"Sn81–Ge49": 2.61, "Cl83–Ge52": 2.2, "Sn81–Cl83": 3.29, "Ge49–Ge52": 4.58}, "bonded_neighbours_Å": {"Ge49": "H73 1.55, Ge42 2.43, Ge41 2.45, Sn81 2.61", "Ge52": "H76 1.54, Cl83 2.20, Ge44 2.42, Ge45 2.45", "Sn81": "Cl82 2.33, Cl85 2.34, Cl84 2.36, Ge49 2.61", "Cl83": "Ge52 2.20"}, "loewdin_charges_e": {"Ge49": 0.0, "Ge52": 0.38, "Sn81": 1.04, "Cl83": -0.25, "mean of all atoms": 0.03}, "gap_eV": {"r²SCAN+rVV10": 1.49, "HSE06-D3(BJ)": 1.89}, "dipole_e_Å": -0.77}], "notes_on_the_results": {"doubts": ["Another proposed path, which might be lower, came to nothing in DFT. It reacted in another way first."]}}], "other_sorts_that_were_searched": [{"sort": "a reaction in which the face's Ge–Ge bond parts", "equation": "SnCl₄ → SnCl₃* + Cl*", "outcome": "A proposed pose had this reaction, but DFT found no way to it from the gas."}], "rates": {"about": "Rates are by transition-state theory, from each named method's energies on r²SCAN+rVV10's structures, with a value for each temperature. The spread is the range of the methods' logarithms. rev-vdW-DF2 and optB88-vdW are close kin, so their agreement shows little. Gases are ideal, with their translation, rigid rotation, symmetry number and spin. Calculated vibrations are r²SCAN+rVV10's harmonic ones, of the whole molecule and of the surface's light atoms that it engages. A small imaginary one counts as real, and any under 50 cm⁻¹ is raised to that. Estimated vibrations come from a rule of ours, which turns a gas's rigid motions into soft vibrations and is fitted to calculated ones, so their prefactors are only typical ones. On 919 calculated states, most of them outside that fit, it misses the free energy's thermal part by 12% on average (about 13-fold in a rate at 280 °C), and by far more with bulky ligands, so it's shifted to match a like calculated state where there is one. Every site is taken to cover 0.2 nm², to match the calculated one, to ignore its neighbours and to trap each molecule that strikes it while it's empty. Desorption follows from that by detailed balance. “At once” marks a constant over kT/h, about 10¹³ s⁻¹, where this theory fails and no spread is given. A reaction's rate is how fast an unreacted site is converted for good, if that were its only reaction. A product can fall back until its by-product leaves, or until a further step uses it up, which is assumed to take a second. Only the time that a site spends unreacted is counted, so a rate can exceed that step's. The rate includes the wait for a molecule, so it can't exceed the collisions, and methods that all reach that limit may still differ on the barrier. Tunnelling, other conformers and a weakly bound molecule's free gliding are left out, so the spread isn't the whole error. These are single steps on an ideal face, and not rates of growth.", "celsius": [150, 250, 350, 450], "gas_pressure_Pa": 10, "log10_collisions_with_a_site_per_second": [4.2, 4.2, 4.1, 4.1], "the_whole_molecule": {"vibrations": "calculated", "entropy_of_adsorption_J_per_mol_K_at_250_C_and_1_bar": -154, "desorption": {"log10_prefactor_per_second_at_250_C": 16.0, "arrhenius_activation_energy_eV_at_250_C": {"r²SCAN+rVV10": 0.34, "optB88-vdW": 0.42, "HSE06-D3(BJ)": 0.53}, "log10_rate_constant_per_second": {"r²SCAN+rVV10": [11.9, 12.7, "at once", "at once"], "rev-vdW-DF2": [12.9, "at once", "at once", "at once"], "optB88-vdW": [11.0, 11.9, 12.6, 13.0], "HSE06-D3(BJ)": [9.7, 10.9, 11.7, 12.3], "spread": [3.2, null, null, null]}}, "log10_share_of_sites_taken_if_it_did_not_react": {"r²SCAN+rVV10": [-7.7, -8.6, -9.1, -9.5], "rev-vdW-DF2": [-8.7, -9.3, -9.7, -10.0], "optB88-vdW": [-6.8, -7.8, -8.4, -8.9], "HSE06-D3(BJ)": [-5.5, -6.8, -7.6, -8.2], "spread": [3.2, 2.5, 2.1, 1.8]}}, "reactions": [{"equation": "Ge–H* + SnCl₄ → Ge–Cl* + SnHCl₃", "vibrations": "calculated", "over_its_transition_state_from_the_bound_molecule": {"log10_prefactor_per_second_at_250_C": 12.3, "arrhenius_activation_energy_eV_at_250_C": {"r²SCAN+rVV10": 0.85, "rev-vdW-DF2": 0.68, "optB88-vdW": 0.68, "HSE06-D3(BJ)": 0.89}, "log10_rate_constant_per_second": {"r²SCAN+rVV10": [2.2, 4.1, 5.4, 6.4], "rev-vdW-DF2": [4.2, 5.8, 6.8, 7.6], "optB88-vdW": [4.3, 5.8, 6.9, 7.6], "HSE06-D3(BJ)": [1.7, 3.7, 5.1, 6.1], "spread": [2.6, 2.1, 1.8, 1.5]}}, "log10_reverse_rate_constant_per_second": {"r²SCAN+rVV10": [2.6, 4.4, 5.7, 6.6], "rev-vdW-DF2": [3.6, 5.2, 6.3, 7.1], "optB88-vdW": [3.8, 5.4, 6.5, 7.3], "HSE06-D3(BJ)": [1.9, 3.9, 5.2, 6.2], "spread": [1.9, 1.5, 1.3, 1.1]}, "desorption_of_its_by_product": {"log10_rate_constant_per_second": {"r²SCAN+rVV10": ["at once", "at once", "at once", "at once"], "rev-vdW-DF2": ["at once", "at once", "at once", "at once"], "optB88-vdW": ["at once", "at once", "at once", "at once"], "HSE06-D3(BJ)": [12.2, "at once", "at once", "at once"]}}, "log10_chance_that_a_colliding_molecule_reacts_before_it_leaves": {"r²SCAN+rVV10": [-9.8, -8.6, -7.8, -7.2], "rev-vdW-DF2": [-8.7, -7.7, -7.1, -6.5], "optB88-vdW": [-6.7, -6.1, -5.7, -5.4], "HSE06-D3(BJ)": [-8.0, -7.2, -6.6, -6.1], "spread": [3.1, 2.5, 2.1, 1.8]}, "log10_rate_per_site_per_second_if_it_were_the_only_reaction": {"r²SCAN+rVV10": [-5.6, -4.5, -3.7, -3.1], "rev-vdW-DF2": [-4.5, -3.6, -2.9, -2.5], "optB88-vdW": [-2.5, -2.0, -1.6, -1.3], "HSE06-D3(BJ)": [-3.8, -3.0, -2.5, -2.1], "spread": [3.1, 2.5, 2.1, 1.8]}}, {"equation": "Ge–H* + SnCl₄ → Ge–SnCl₃* + HCl", "note": "An approximate top stands in for its transition state, so its rate is rough.", "vibrations": "calculated", "over_its_transition_state_from_the_bound_molecule": {"log10_prefactor_per_second_at_250_C": 13.0, "log10_rate_constant_per_second": {"r²SCAN+rVV10": [0.4, 2.8, 4.4, 5.6], "rev-vdW-DF2": [2.2, 4.2, 5.7, 6.7], "optB88-vdW": [2.1, 4.2, 5.6, 6.6], "HSE06-D3(BJ)": [-0.3, 2.3, 4.0, 5.2], "spread": [2.5, 1.9, 1.7, 1.5]}}, "log10_rate_per_site_per_second_if_it_were_the_only_reaction": {"r²SCAN+rVV10": [-7.4, -5.8, -4.7, -3.9], "rev-vdW-DF2": [-6.5, -5.1, -4.1, -3.4], "optB88-vdW": [-4.7, -3.6, -2.9, -2.3], "HSE06-D3(BJ)": [-5.7, -4.5, -3.6, -2.9], "spread": [2.7, 2.2, 1.8, 1.6]}}, {"equation": "SnCl₄ → SnCl₃* + Cl*", "vibrations": "calculated and estimated", "over_its_transition_state_from_the_bound_molecule": {"log10_prefactor_per_second_at_250_C": 12.3, "log10_rate_constant_per_second": {"r²SCAN+rVV10": [-5.4, -2.0, 0.3, 1.9], "rev-vdW-DF2": [-2.5, 0.4, 2.3, 3.7], "optB88-vdW": [-2.1, 0.7, 2.5, 3.9], "HSE06-D3(BJ)": [-6.5, -2.9, -0.5, 1.3], "spread": [4.4, 3.6, 3.0, 2.6]}}, "log10_rate_per_site_per_second_if_it_were_the_only_reaction": {"r²SCAN+rVV10": [-13.2, -10.6, -8.9, -8.0], "rev-vdW-DF2": [-11.1, -9.0, -7.6, -7.7], "optB88-vdW": [-8.9, -7.1, -6.0, -6.3], "HSE06-D3(BJ)": [-12.0, -9.7, -8.1, -6.9], "spread": [4.3, 3.5, 2.9, 1.7]}}]}, "run_times": ["placing of the adsorbate's starts, by geometry alone: 2 s on 4 vCPUs (AMD EPYC).", "relaxations with a learned potential, and not DFT, 2 runs (85 atoms): 1 to 25 s each on one shared H100.", "anneals by molecular dynamics, and relaxations with a learned potential, and not DFT, 5 runs (80 to 85 atoms): 8 to 64 s each on one shared H100.", "search for poses with the learned potential PET-MAD-S 1.6.0 and D3 (85 atoms): 1,056 s on 16 vCPUs (Intel Xeon).", "r²SCAN+rVV10 relaxation, with the learned potential PET-MAD choosing the steps, 20 runs (80 to 85 atoms): 51 to 526 s each on 16 vCPUs (AMD EPYC, Intel Xeon).", "r²SCAN+rVV10 single point, with a search for lower electronic states, 23 runs (80 to 85 atoms): 108 to 654 s each on 16 vCPUs (AMD EPYC, Intel Xeon).", "r²SCAN+rVV10 relaxation of a molecule in the DFT code, with the learned potential PET-MAD choosing the steps, 3 runs (2 to 5 atoms): 17 to 27 s each on 8 vCPUs (AMD EPYC).", "r²SCAN+rVV10 single point of a molecule in the DFT code, with a search for lower electronic states, 3 runs (2 to 5 atoms): 16 to 32 s each on 8 vCPUs (AMD EPYC).", "search for the step's paths with the learned potential PET-MAD and D3(BJ), 3 runs (85 atoms): 859 to 4,312 s each on 16 vCPUs (AMD EPYC, Intel Xeon).", "first guesses at the step's saddles with the learned potential PET-MAD and D3(BJ), 3 runs (85 atoms): 189 to 346 s each on 16 vCPUs (AMD EPYC, Intel Xeon).", "searches for saddles and their ends with a learned potential, and not DFT, 9 runs (85 atoms): 7 to 247 s each on one shared H100.", "turning groups about their bonds, with no energies, 3 runs: 2 s each on 4 vCPUs (AMD EPYC).", "checks of the proposed structures with the learned potential PET-MAD and D3(BJ), 3 runs (85 atoms): 70 to 138 s each on 8 vCPUs (AMD EPYC).", "r²SCAN+rVV10 search for saddles and their ends in the DFT code, with the learned potential PET-MAD choosing the steps, 4 runs (85 atoms): 1,446 to 5,986 s each on 32 vCPUs (AMD EPYC, Intel Xeon).", "rev-vdW-DF2 single point of a molecule in the DFT code, with a search for lower electronic states, 3 runs (2 to 5 atoms): 15 to 42 s each on 8 vCPUs (AMD EPYC, Intel Xeon).", "optB88-vdW single point of a molecule in the DFT code, with a search for lower electronic states, 3 runs (2 to 5 atoms): 17 to 28 s each on 8 vCPUs (AMD EPYC, Intel Xeon).", "HSE06-D3(BJ) single point of a molecule in the DFT code, with a search for lower electronic states, 3 runs (2 to 5 atoms): 18 to 24 s each on 8 vCPUs (AMD EPYC, Intel Xeon).", "rev-vdW-DF2 single point, with a search for lower electronic states, 8 runs (80 to 85 atoms): 83 to 387 s each on 16 vCPUs (AMD EPYC, Intel Xeon).", "optB88-vdW single point, with a search for lower electronic states, 8 runs (80 to 85 atoms): 85 to 448 s each on 16 vCPUs (AMD EPYC, Intel Xeon).", "HSE06-D3(BJ) single point, with a search for lower electronic states, 8 runs (80 to 85 atoms): 655 to 1,950 s each on 16 vCPUs (AMD EPYC, Intel Xeon).", "rev-vdW-DF2 single points on 3 structures in the DFT code, with a search for lower electronic states (85 atoms): 777 s on 16 vCPUs (Intel Xeon).", "optB88-vdW single points on 3 structures in the DFT code, with a search for lower electronic states (85 atoms): 306 s on 16 vCPUs (AMD EPYC).", "HSE06-D3(BJ) single points on 3 structures in the DFT code, with a search for lower electronic states (85 atoms): 1,930 s on 16 vCPUs (AMD EPYC).", "rev-vdW-DF2 single points on 4 structures in the DFT code, with a search for lower electronic states (85 atoms): 687 s on 16 vCPUs (AMD EPYC).", "optB88-vdW single points on 4 structures in the DFT code, with a search for lower electronic states (85 atoms): 1,731 s on 16 vCPUs (Intel Xeon).", "HSE06-D3(BJ) single points on 4 structures in the DFT code, with a search for lower electronic states (85 atoms): 2,357 s on 16 vCPUs (AMD EPYC).", "search for the lowest product with the learned potential PET-MAD and D3(BJ) (85 atoms): 316 s on 16 vCPUs (AMD EPYC).", "r²SCAN+rVV10 search near a path's top in the DFT code, with the learned potential PET-MAD choosing the steps (85 atoms): 2,395 s on 16 vCPUs (Intel Xeon).", "ωB97M-V single point, with a search for lower electronic states, 7 runs (80 to 85 atoms): 2,712 to 8,120 s each on 16 vCPUs (AMD EPYC, Intel Xeon).", "ωB97M-V single point of a molecule in the DFT code, with a search for lower electronic states, 2 runs (2 to 5 atoms): 103 to 160 s each on 8 vCPUs (Intel Xeon).", "r²SCAN+rVV10 force constants by finite differences in the DFT code, 11 runs (80 to 85 atoms): 150 to 1,441 s each on 16 vCPUs (AMD EPYC, Intel Xeon).", "r²SCAN+rVV10 force constants by finite differences in the DFT code, 3 runs (2 to 5 atoms): 32 to 447 s each on 8 vCPUs (AMD EPYC, Intel Xeon)."]}